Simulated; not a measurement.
{"formula": "SrV10O15", "space_group": "Cmce", "property": "phonon spectrum", "method": {"name": "harmonic phonons by finite displacements in r²SCAN+U", "program": "The DFT code for the forces and phonopy 4.13 for the interpolation, with our own scripts for the force constants and sums", "known_error": "In our tests of r²SCAN on magnetic insulators, mostly with a U, the highest optical frequency at Γ, without any longitudinal shift, was typically 1% from the measured one and at worst 35% (17 crystals), and the entropy, which lacks the spins' part, up to 22% too low (4)."}, "notes": ["The force constants are from frozen waves at 8 distinct wavevectors, on a superlattice that is at least 15 Å across.", "Its magnetic state has less symmetry than its space group, as has any distortion that comes with it, which can split modes, and where it makes two kinds of one named point, the softer is listed.", "The LO–TO splitting is from Born charges and ε∞ found by perturbation theory with PBEsol+U, on the crystal as relaxed in PBEsol+U, with a U of 2.4 eV on V, so the longitudinal modes and the highest frequency are less sure than the rest.", "The optical frequencies at Γ are without the shift of the longitudinal modes.", "The sums over the modes are given whether or not the crystal survives to each temperature, and leave out anharmonicity, thermal expansion and the spins' part.", "An instability between the calculated wavevectors could be missed, as could a weak one to a uniform strain.", "The Debye temperature is that of a Debye spectrum with the same mean frequency, and can lie far from the usual one, which rests on the sound waves.", "The dispersion's lines are in the reciprocal axes of the conventional cell, and run from Γ up to the wave that doubles the primitive cell. A point with * is interpolated, which is least sure for the lowest branches, and can make a real mode imaginary. At ζ = 0 the longitudinal modes have their shift for that direction. The moments make some equivalent directions unlike. Each line is only one of those, and its indices don't say which. Only the lowest and the highest modes are listed, and … stands for the rest.", "Wavevectors q are in the reciprocal axes of the conventional cell.", "The remaining notes are on the crystal's structure and ground state.", "In our tests on oxides, the gap in r²SCAN with a U missed measured ones by 0.5 eV on average, and was about as often too wide as too narrow.", "r²SCAN+U can choose the wrong magnetic order, or give one to a crystal that really has none."], "caution": "The crystal's structure or ground state is in some doubt; see the notes after the results.", "values": {"has_imaginary_modes": false, "highest_frequency_cm-1": 672, "optical_frequencies_at_gamma_cm-1": [38, 45, 52, 52, 73, 75, 146, 147, 150, 152, 165, 173, 173, 175, 176, 180, 182, 185, 186, 187, 187, 190, 199, 206, 207, 211, 213, 213, 220, 227, 230, 231, 232, 237, 239, 243, 250, 251, 257, 257, 258, 268, 271, 273, 281, 282, 285, 285, 286, 291, 295, 296, 301, 304, 306, 308, 311, 313, 315, 329, 330, 337, 340, 342, 345, 346, 354, 358, 359, 362, 367, 379, 381, 381, 383, 384, 385, 393, 399, 401, 404, 411, 412, 412, 416, 416, 423, 423, 426, 430, 433, 434, 434, 443, 445, 448, 450, 451, 452, 453, 457, 460, 463, 463, 464, 466, 471, 473, 479, 481, 482, 486, 492, 497, 511, 513, 514, 517, 519, 523, 524, 540, 541, 541, 543, 544, 547, 550, 552, 553, 558, 561, 562, 565, 566, 574, 576, 582, 587, 594, 598, 606, 611, 611, 617, 617, 621, 624, 627, 646, 647, 655, 661], "highest_longitudinal_frequency_at_gamma_cm-1": 672, "frequencies_at_zone_boundary_cm-1": {"q = (1, 0, 0)": [36, 40, 48, 57, 66, 73, 105, 109, 125, 126, 130, 133, 142, 148, 171, 172, 173, 177, 182, 184, 185, 187, 188, 190, 193, 203, 203, 205, 206, 207, 212, 216, 219, 222, 232, 236, 236, 239, 241, 246, 247, 249, 250, 256, 258, 262, 269, 277, 278, 279, 280, 282, 294, 296, 297, 306, 308, 308, 310, 319, 324, 327, 331, 340, 343, 344, 347, 351, 352, 356, 356, 361, 362, 365, 365, 367, 370, 379, 389, 393, 396, 404, 404, 405, 408, 411, 412, 422, 422, 423, 427, 428, 431, 432, 436, 438, 439, 447, 448, 450, 453, 453, 458, 460, 464, 464, 468, 468, 470, 471, 472, 474, 475, 481, 482, 489, 498, 505, 505, 508, 514, 523, 524, 537, 539, 540, 544, 545, 547, 547, 549, 557, 558, 563, 566, 570, 573, 574, 577, 579, 583, 592, 592, 598, 605, 613, 617, 621, 623, 625, 626, 630, 648, 657, 659, 670], "q = (1/2, 1/2, 0)": [40, 40, 53, 53, 68, 68, 93, 93, 105, 105, 148, 148, 158, 158, 160, 160, 169, 169, 177, 177, 181, 181, 191, 191, 196, 196, 203, 203, 210, 210, 218, 218, 231, 231, 235, 235, 239, 239, 244, 244, 255, 255, 258, 258, 266, 266, 269, 269, 278, 278, 285, 285, 288, 288, 301, 301, 305, 305, 316, 316, 326, 326, 328, 328, 339, 339, 344, 344, 358, 358, 362, 362, 367, 367, 378, 378, 380, 380, 384, 384, 393, 393, 405, 405, 411, 411, 421, 421, 423, 423, 428, 428, 433, 433, 435, 435, 440, 440, 445, 445, 454, 454, 456, 456, 459, 459, 466, 466, 468, 468, 474, 474, 483, 483, 494, 494, 504, 504, 515, 515, 516, 516, 521, 521, 542, 542, 544, 544, 548, 548, 552, 552, 560, 560, 569, 569, 571, 571, 575, 575, 591, 591, 592, 592, 606, 606, 620, 620, 623, 623, 633, 633, 654, 654, 667, 667], "q = (1, 0, 1/2)": [40, 40, 51, 51, 72, 72, 121, 121, 125, 125, 132, 132, 148, 148, 154, 154, 161, 161, 163, 163, 181, 181, 199, 199, 206, 206, 209, 209, 215, 215, 228, 228, 229, 229, 235, 235, 239, 239, 242, 242, 248, 248, 250, 250, 259, 259, 269, 269, 276, 276, 278, 278, 281, 281, 301, 301, 311, 311, 316, 316, 322, 322, 334, 334, 342, 342, 354, 354, 356, 356, 360, 360, 363, 363, 371, 371, 376, 376, 384, 384, 399, 399, 407, 407, 410, 410, 417, 417, 423, 423, 426, 426, 434, 434, 436, 436, 442, 442, 448, 448, 453, 453, 455, 455, 460, 460, 468, 468, 469, 469, 472, 472, 477, 477, 490, 490, 505, 505, 507, 507, 519, 519, 527, 527, 542, 542, 545, 545, 548, 548, 559, 559, 560, 560, 569, 569, 574, 574, 578, 578, 585, 585, 596, 596, 612, 612, 614, 614, 622, 622, 630, 630, 644, 644, 668, 668], "q = (1/2, 1/2, 1/2)": [41, 41, 52, 52, 75, 75, 94, 94, 100, 100, 129, 129, 145, 145, 176, 176, 183, 183, 187, 187, 190, 190, 194, 194, 200, 200, 204, 204, 213, 213, 216, 216, 217, 217, 233, 233, 236, 236, 244, 244, 249, 249, 257, 257, 258, 258, 267, 267, 267, 267, 291, 291, 297, 297, 299, 299, 307, 307, 318, 318, 325, 325, 330, 330, 337, 337, 353, 353, 359, 359, 360, 360, 365, 365, 374, 374, 379, 379, 388, 388, 394, 394, 404, 404, 414, 414, 415, 415, 424, 424, 428, 428, 429, 429, 438, 438, 439, 439, 443, 443, 451, 451, 454, 454, 459, 459, 467, 467, 467, 467, 475, 475, 484, 484, 495, 495, 503, 503, 515, 515, 517, 517, 522, 522, 543, 543, 547, 547, 550, 550, 552, 552, 562, 562, 568, 568, 572, 572, 575, 575, 591, 591, 592, 592, 618, 618, 621, 621, 624, 624, 625, 625, 644, 644, 665, 665], "q = (0, 0, 1/2)": [43, 43, 50, 50, 75, 75, 83, 83, 85, 85, 129, 129, 160, 160, 168, 168, 171, 171, 180, 180, 191, 191, 195, 195, 199, 199, 201, 201, 210, 210, 223, 223, 226, 226, 235, 235, 240, 240, 241, 241, 249, 249, 264, 264, 268, 268, 271, 271, 281, 281, 287, 287, 296, 296, 298, 298, 309, 309, 311, 311, 316, 316, 326, 326, 336, 336, 352, 352, 357, 357, 360, 360, 368, 368, 374, 374, 377, 377, 387, 387, 394, 394, 405, 405, 409, 409, 414, 414, 423, 423, 425, 425, 433, 433, 436, 436, 443, 443, 445, 445, 452, 452, 457, 457, 464, 464, 466, 466, 470, 470, 474, 474, 479, 479, 492, 492, 510, 510, 514, 514, 522, 522, 522, 522, 540, 540, 546, 546, 546, 546, 555, 555, 559, 559, 563, 563, 569, 569, 582, 582, 587, 587, 603, 603, 611, 611, 619, 619, 624, 624, 628, 628, 648, 648, 663, 663]}, "dispersion_cm-1": {"(ζ, 0, 0)": {"ζ = 0": [0, 0, 0, 39, 45, 52, 63, 73, 75, 146, 147, 150, 152, 165, 173, 174, 176, "…", 646, 647, 650, 655, 661], "ζ = 1/2*": [35, 42, 51, 58, 58, 61, 76, 80, 110, 133, 140, 149, 149, 160, 161, "…", 632, 648, 657, 659, 662], "ζ = 1": [36, 40, 48, 57, 66, 73, 105, 109, 125, 126, 130, 133, 142, 148, 171, "…", 630, 648, 657, 659, 670]}, "(0, ζ, 0)": {"ζ = 0": [0, 0, 0, 45, 46, 52, 53, 73, 82, 146, 147, 150, 152, 165, 173, 173, 175, "…", 646, 647, 655, 658, 672], "ζ = 1/2*": [41, 42, 48, 53, 65, 71, 72, 84, 121, 122, 131, 131, 156, 160, 166, "…", 639, 653, 660, 660, 670], "ζ = 1": [36, 40, 48, 57, 66, 73, 105, 109, 125, 126, 130, 133, 142, 148, 171, "…", 630, 648, 657, 659, 670]}, "(0, 0, ζ)": {"ζ = 0": [0, 0, 0, 38, 47, 52, 55, 75, 79, 146, 147, 150, 152, 165, 173, 173, 175, "…", 642, 647, 655, 656, 661], "ζ = 1/4*": [35, 37, 46, 47, 52, 55, 64, 76, 83, 119, 119, 162, 162, 166, 169, "…", 641, 644, 652, 658, 663], "ζ = 1/2": [43, 43, 50, 50, 75, 75, 83, 83, 85, 85, 129, 129, 160, 160, 168, 168, 171, 171, 180, 180, 191, 191, 195, 195, 199, 199, 201, 201, 210, 210, "…", 619, 619, 624, 624, 628, 628, 648, 648, 663, 663]}}, "density_of_states": {"bin_width_cm-1": 40, "percent_of_modes": [0, 4, 2, 3, 7, 8, 8, 7, 7, 7, 9, 11, 6, 7, 7, 5, 3]}, "mean_frequency_cm-1": 374, "mean_frequency_by_element_cm-1": {"Sr": 62, "V": 290, "O": 451}, "debye_temperature_of_the_mean_frequency_K": 718, "widest_gap_cm-1": 0, "zero_point_energy_meV_per_atom": 69.6, "vibrational_free_energy_meV_per_atom": {"50 K": 69, "100 K": 68, "200 K": 61, "298 K": 47, "600 K": -31, "1000 K": -190}, "vibrational_entropy_J_per_K_mol_atoms": {"50 K": 1.0, "100 K": 3.5, "200 K": 10.4, "298 K": 17.0, "600 K": 31.9, "1000 K": 44.0}, "isochoric_heat_capacity_J_per_K_mol_atoms": {"50 K": 1.8, "100 K": 6.0, "200 K": 14.3, "298 K": 18.8, "600 K": 23.1, "1000 K": 24.2}, "isochoric_specific_heat_at_298_K_J_per_g_K": 0.583, "mean_on_site_force_constant_N_per_m": {"Sr": 31, "V": 296, "O": 208}, "rms_displacement_along_one_axis_at_298_K_Å": {"Sr": 0.175, "V": 0.06, "O": 0.07}, "rms_displacement_along_one_axis_at_0_K_Å": {"Sr": 0.06, "V": 0.037, "O": 0.052}, "rms_displacement_by_axis_at_298_K_Å": {"Sr": {"a": 0.18, "b": 0.178, "c": 0.168}, "V": {"a": 0.06, "b": 0.06, "c": 0.059}, "O": {"a": 0.069, "b": 0.07, "c": 0.071}}}, "structure": {"cell": {"a": 11.558, "b": 10.162, "c": 9.466}, "sites": [["Sr", "4a", 0, 0, 0], ["V", "8f", 0, 0.1785, 0.3693], ["V", "16g", 0.1246, 0.0853, 0.6432], ["V", "16g", 0.2444, 0.1661, 0.1179], ["O", "4b", 0.5, 0, 0], ["O", "8d", 0.2588, 0, 0], ["O", "8e", 0.25, 0.3226, 0.25], ["O", "8f", 0, 0.1523, 0.7609], ["O", "16g", 0.122, 0.2612, 0.0048], ["O", "16g", 0.1252, 0.0875, 0.2561]], "relaxed_in": "r²SCAN+U (U = 1 eV on V)", "starting_structure": "a measured one from the Crystallography Open Database"}, "ground_state": {"method": "r²SCAN+U", "program": "dft", "energy_above_hull_meV_per_atom": 0, "magnetic_order": "antiferromagnetic", "kind_of_order_is_decided_in_this_method": false}, "notes_on_the_results": {"notes": ["The zone's boundary is listed only where a wave doubles the cell. The softest mode there has 98% of its kinetic energy on Sr. Sr moves furthest.", "The spectrum has no gap wider than 6 cm⁻¹.", "The forces are those of its calculated antiferromagnetic order at 0 K.", "The remaining notes are on the crystal's structure and ground state.", "The magnetic order is undecided, since the lowest states are too close to rank with confidence.", "In its magnetic order, a distortion strains the crystal by up to 0.3% and shifts atoms by up to 0.02 Å, which is averaged out in the structure that is given."]}, "run_times": {"this_property": ["r²SCAN+U single point, 85 runs (52 atoms, 128 k-points, spin-polarised): 4.1 to 16 min each on 16 vCPUs, summing to 8.7 h.", "r²SCAN+U single point, 276 runs (104 atoms, spin-polarised): from 4.8 min to 25 min (both of those: 64 k-points) on 32 vCPUs, summing to 39 h.", "PBEsol+U single point, 4 runs (52 atoms, spin-polarised): from 21 s (16 k-points) to 2.0 min (96 k-points) on 16 vCPUs (AMD EPYC), summing to 4.2 min.", "PBEsol+U search for the lowest filling of the orbitals (52 atoms, 6 k-points, spin-polarised, light settings): 3.4 min on 16 vCPUs (AMD EPYC).", "PBEsol+U relaxation (52 atoms, 36 k-points, spin-polarised, 7 steps): 2.1 min on 16 vCPUs (AMD EPYC).", "PBEsol+U single point with band energies, 2 runs (52 atoms, 72 k-points, spin-polarised): 2.0 min (bands at 30 k-points) and 4.1 min (bands at 96 k-points) on 16 vCPUs (AMD EPYC).", "PBEsol+U DFPT permittivity and Born charges with their ground state (52 atoms, 48 k-points, further k-points of its own for the field's response, spin-polarised): 11 min on 16 vCPUs (AMD EPYC).", "phonopy, phonon spectrum and thermal properties from given force constants (52 atoms): 18 s on 4 vCPUs (AMD EPYC).", "phonopy, phonon density of states from given force constants (52 atoms): 5 s on 4 vCPUs (AMD EPYC).", "phonopy, phonon dispersion from given force constants (52 atoms): 3 s on 4 vCPUs (AMD EPYC).", "Together these used 1404 vCPU-hours."]}}